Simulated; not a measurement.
{"formula": "TaSbO4", "space_group": "Pc", "property": "relaxed structure and formation energy", "method": {"name": "r²SCAN", "program": "dft", "known_error": "On oxides and halides in our tests, it missed measured formation enthalpies by 0.07 eV per atom and volumes by 1% on average. Its competing phases and elements may have used any of our builds. Put on one zero, their energies agreed within 0.13 meV per atom in nine of ten, but about one magnetic run in fifty ended in another state."}, "notes": ["A learned potential took the relaxation's first steps, and DFT finished it. No distortion of lower symmetry was looked for, except any that an order of spins or orbitals brings, so the crystal may be unstable against one.", "The values with spin–orbit coupling rest on a further run, with no atom moved. All the others leave it out.", "The hull is built from a list of measured and predicted phases of these elements, in the same method. Most of those were relaxed by a learned potential and then loosely by DFT, which in a few left the potential's cell as it was.", "In our tests the cohesive energies of 22 transition metals missed by 0.4 eV per atom on average, and a compound carries its elements' errors in proportion.", "A label such as O1 counts that element's sites, in the structure's order.", "The formation energy is relative to bcc Ta, rhombohedral Sb and O₂ molecules.", "The gap in r²SCAN is typically 20 to 30% too narrow, by our tests."], "values": {"formation_energy_eV_per_atom": -2.329, "energy_above_hull_meV_per_atom": 94, "cohesive_energy_eV_per_atom": 5.97, "band_gap_eV": 2.73, "gap_is_direct": false, "least_direct_gap_eV": 2.92, "density_g_per_cm3": 7.44, "volume_Å3_per_atom": 13.65, "magnetic_order": "none", "formation_energy_with_spin_orbit_eV_per_atom": -2.319, "band_gap_with_spin_orbit_eV": 2.68, "least_direct_gap_with_spin_orbit_eV": 2.87, "dimensions_of_bonding": 3, "is_polar": true, "nearest_neighbours_Å": {"Ta–O": 1.91, "Sb–O": 2.04}, "neighbours": {"Ta": "6 O at 1.91 to 2.16 Å [TaO₆ octahedron, uneven bonds, angles 70 to 107°]", "Sb": "6 O (3 at 2.04 and 3 at 2.63 to 2.95 Å) [SbO₃ trigonal pyramid; 2 more O at 3.08 to 3.12 Å]", "O1": "1 Sb at 2.04 Å and 2 Ta at 2.14 and 2.16 Å", "O2": "1 Ta at 1.92 Å and 2 Sb at 2.04 and 2.69 Å", "O3": "1 Ta at 1.91 Å and 2 Sb at 2.04 and 2.63 Å", "O4": "2 Ta at 1.93 and 2.00 Å (117° apart) and 1 Sb at 2.95 Å"}, "shortest_distances_of_other_pairs_Å": {"Ta–Ta": 3.34, "Ta–Sb": 3.53, "Sb–Sb": 3.56}, "lowest_mixture_of_other_formulas": [{"formula": "Ta2O5", "space_group": "C2/c", "share_of_atoms": 0.583, "formation_energy_eV_per_atom": -3.09, "structure_is_by_analogy": true}, {"formula": "Sb2O3", "space_group": "Fd-3m", "share_of_atoms": 0.417, "formation_energy_eV_per_atom": -1.406, "structure_is_from": "the Materials Project"}], "energy_above_that_mixture_meV_per_atom": 60}, "measured": ["Measured on SbTaO4 (phase not stated): band gap 3.7 eV (powder).", "Measured on TaSbO4 (Pna21): band gap 3.7 eV (powder, diffuse reflectance).", "Measured on SbTaO4 (stibiotantalite, Pna21): density 7.53 g/cm³ (calculated from X-ray cell).", "Measured on SbTaO4 (stibiotantalite, Pna21): density 7.5 g/cm³.", "Measured on SbTaO4 (stibiotantalite, Pna21): density 7.53 g/cm³.", "Measured on TaSbO4 (Pnna): volume 13.37 Å³/atom (diffraction)."], "structure": {"cell": {"a": 5.293, "b": 5.596, "c": 5.6, "beta": 99.09}, "sites": [["Ta", "2a", 0, 0.1634, 0], ["Sb", "2a", 0.4673, 0.3035, 0.5584], ["O", "2a", 0.2261, 0.0996, 0.7226], ["O", "2a", 0.2417, 0.4117, 0.1067], ["O", "2a", 0.7229, 0.3657, 0.8637], ["O", "2a", 0.8423, 0.0967, 0.2799]], "relaxed_in": "r²SCAN", "before_relaxation": {"source": "a calculated one from the Alexandria database", "space_group": "Pc", "cell": {"a": 5.306, "b": 5.682, "c": 5.593, "beta": 98.31}, "sites": [["Ta", "2a", 0, 0.1645, 0], ["Sb", "2a", 0.4704, 0.3057, 0.5513], ["O", "2a", 0.2264, 0.098, 0.7211], ["O", "2a", 0.244, 0.4087, 0.1131], ["O", "2a", 0.7266, 0.3689, 0.8627], ["O", "2a", 0.8363, 0.0944, 0.2814]]}}, "notes_on_the_results": {"notes": ["Through its 6 O, Ta shares edges with 2 Ta, and corners with 8 Sb. Through its 6 O, Sb shares edges with 2 Sb, and corners with 8 Ta.", "The crystal lies 94 meV per atom above another structure of this formula, one from the Materials Project in space group Pnna. That structure has a formation energy of −2.422 eV per atom and 13.7 Å³ per atom, and is listed with 24 atoms in its primitive cell. On its own mesh of k-points, that structure's gap is 3.4 eV in r²SCAN.", "No moments survive from a start with parallel spins.", "The band gap is indirect, from the zone-boundary point k = (0.5, 0.5, 0) to a point near k = (0.45, 0.5, 0.28). The least direct gap lies at a point near k = (0.49, 0.49, −0.1). Here k is in the reciprocal axes of the conventional cell."]}, "run_times": {"relaxation_and_ground_state": ["The learned potential PET-MAD, first guess at the structure, which DFT may not use (12 atoms): 14 s on 4 vCPUs (AMD EPYC).", "r²SCAN single point, 3 runs (12 atoms): from 5 s (36 k-points) to 18 s (224 k-points) on 4 vCPUs (AMD EPYC), summing to 35 s.", "r²SCAN relaxation (12 atoms, 60 k-points, 8 steps): 25 s on 4 vCPUs (AMD EPYC).", "r²SCAN single point with band energies (12 atoms, 60 k-points, bands at 128 k-points): 12 s on 16 vCPUs (Intel Xeon).", "r²SCAN single point with band energies, 2 runs (12 atoms, 60 k-points): 9 s (bands at 43 k-points) and 9 s (bands at 37 k-points) on 4 vCPUs (AMD EPYC).", "r²SCAN+SOC single point with band energies (12 atoms, 36 k-points, bands at 16 k-points): 6 s on 16 vCPUs (AMD EPYC).", "Together these used 11 vCPU-minutes."]}}